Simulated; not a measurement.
{"formula": "LuAu2", "space_group": "I4/mmm", "property": "relaxed structure and ground state", "method": {"name": "revPBE", "program": "dft", "in_general": "The crystal is relaxed with density functional theory in a plane-wave PAW code, using revPBE, a GGA functional, with spin. DFT starts from a learned potential's guess (PET-MAD or PET-OMat) where that lies near the starting structure, and from the starting structure too where the guess goes far. A few collinear magnetic orders are tried wherever a moment survives, and the relaxation keeps the starting symmetry unless such an order lowers it. All this is at 0 K, for perfectly ordered crystals, without zero-point energy, spin–orbit coupling, a Hubbard U or long-range dispersion forces."}, "structure": {"cell": {"a": 3.713, "c": 9.043}, "sites": [["Lu", "2a", 0, 0, 0], ["Au", "4e", 0, 0, 0.3359]], "relaxed_in": "revPBE", "starting_structure": "a calculated one from the Materials Project", "before_relaxation": {"space_group": "I4/mmm", "cell": {"a": 3.645, "c": 8.897}, "sites": [["Lu", "2a", 0, 0, 0], ["Au", "4e", 0, 0, 0.3361]]}}, "values": {"volume_Å3_per_atom": 20.78, "density_g_per_cm3": 15.15, "formation_energy_eV_per_atom": -0.846, "band_gap_eV": 0.0, "magnetic_order": "none"}, "notes_on_the_results": {"notes": ["Relaxed LuAu₂: space group I4/mmm, 3 atoms in the primitive cell, 20.78 Å³ per atom, 15.15 g/cm³", "Neighbours: Lu has 10 Au (8 at 3.02 and 2 at 3.04 Å). Au has 5 Au (1 at 2.97 and 4 at 3.05 Å) and 5 Lu (4 at 3.02 and 1 at 3.04 Å). The shortest Lu–Lu distance is 3.71 Å.", "Formation energy: −0.846 eV per atom, from hcp Lu (space group P6_3/mmc) and fcc Au (space group Fm-3m).", "Magnetism: no moments. No lower state came from starting with parallel spins.", "Band gap (revPBE): none, so it is a metal. The density of states at the Fermi level, averaged over about 0.1 eV, is 0.34 per eV per atom."]}, "run_times": {"this_calculation": ["revPBE single point, 4 runs (3 atoms): from 5 s (147 k-points, spin-polarised) to 8 s (512 k-points, spin-polarised, light settings) on 4 vCPUs (Intel Xeon), summing to 25 s.", "revPBE relaxation, 2 runs (3 atoms): 8 s (600 k-points, 5 steps) and 25 s (3,888 k-points, 4 steps) on 4 vCPUs (Intel Xeon).", "revPBE single point with band energies (3 atoms, 864 k-points, bands at 336 k-points): 9 s on 4 vCPUs (Intel Xeon).", "Together these used 4.5 vCPU-minutes."]}}